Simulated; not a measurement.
{"formula": "PdPtBr6", "space_group": "P-31m", "property": "magnetic ground state among collinear orders", "method": {"name": "r²SCAN+rVV10", "program": "dft", "known_error": "On insulators without a U in our tests, it told rightly whether a magnet has a net moment or is an antiferromagnet in 124 of 135, missed measured ordered moments by 0.4 μB on average, and gave an order to 9 of 22 that really have none. Its competing phases and elements may have used any of our builds. Put on one zero, their energies agreed within 0.13 meV per atom in nine of ten, but about one magnetic run in fifty ended in another state."}, "notes": ["The moments are spins alone, and a site's is that within a sphere whose radius is about 0.4 of its atom's shortest bond.", "The values with spin–orbit coupling rest on a further run, with no atom moved and the spins started along c. All the others leave it out.", "Without a U, the gap in r²SCAN+rVV10 of a compound with moments on an open d shell can be several times too narrow."], "caution": "Some of these results are doubtful; see the notes after them.", "values": {"magnetic_order": "antiferromagnetic", "kind_of_order_is_decided_in_this_method": true, "net_moment_μB_per_formula_unit": 0.0, "site_moments_μB": {"Pd": [1.05, -1.05], "Br": [0.1, -0.1]}, "with_spin_orbit": {"sizes_of_spin_moments_μB": {"Pd": 1.05}}, "without_it_on_the_same_k_points": {"sizes_of_spin_moments_μB": {"Pd": 1.05}}, "list_of_orders": [{"order": "the ground state's order (spins opposed in none of the Pd–Pd pairs at 6.40 Å and all at 6.42 Å)", "energy_meV_per_magnetic_atom": -23}, {"order": "spins opposed in 2/3 of the Pd–Pd pairs at 6.40 Å and none at 6.42 Å", "energy_meV_per_magnetic_atom": -19.3}, {"order": "spins opposed in 2/3 of the Pd–Pd pairs at 6.40 Å and all at 6.42 Å", "energy_meV_per_magnetic_atom": -2.2}, {"order": "parallel spins", "energy_meV_per_magnetic_atom": 0}]}, "structure": {"cell": {"a": 6.385, "c": 6.415}, "sites": [["Pd", "1a", 0, 0, 0], ["Pt", "1b", 0, 0, 0.5], ["Br", "6k", 0.3134, 0, 0.2689]], "relaxed_in": "r²SCAN+rVV10", "starting_structure": "a calculated one from the Alexandria database"}, "ground_state": {"method": "r²SCAN+rVV10", "program": "dft", "energy_above_hull_meV_per_atom": 37}, "notes_on_the_results": {"notes": ["By their coarse meshes of k-points, the list's energies can be several meV off.", "The crystal's relaxation began in space group C2/m with 8 atoms in the primitive cell, and ended within 0.03 Å of the higher symmetry of space group P-31m.", "Spins are parallel out to 6.38 Å, and opposed in all of the Pd–Pd pairs at 6.42 Å and in all at 9.05 Å. The spins form alternating (001) layers, 6.4 Å apart. With its spins parallel, the net moment is 2.00 μB per formula unit, which counts the spin outside the spheres too.", "This is the lowest state found from nine collinear starts. The list's distances and energies, per Pd, are from rougher runs with fewer k-points, on the structure relaxed from parallel spins. With the two compared states relaxed and with the full k-points, this state lies 24 meV per Pd below parallel spins. The list leaves out the state without moments, which lies at +397."]}}